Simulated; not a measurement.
{"formula": "Sr2MnMoN4", "space_group": "Pmmn", "property": "magnetic ordering temperature, exchange couplings and magnons", "method": {"name": "r²SCAN linear response, with a classical Monte Carlo", "program": "The DFT code and UppASD 6.0.2", "known_error": "On insulators it came within a fifth of the measured ordering temperature for 10 of 16 in our first test, but within a quarter for only 3 of 11 in a second, where it gave 0.5 to 5 times the measured one."}, "notes": ["These values belong to the calculated collinear order, which may well not be the real one, and another order would have others.", "The spins are turned slightly, with all the electrons free to relax, and the energy is mapped on E = −Σ J e·e over pairs of unit vectors, so a positive J favours parallel spins.", "The response is on a k-mesh of 108 points, with 172 empty bands and a smearing of 0.05 eV.", "The model leaves out anisotropy, which can hold a collinear order against a small gain.", "The Curie–Weiss temperature is much rougher than an ordering temperature, and can have the wrong sign where couplings compete.", "A coupling's neighbours are the number of such pairs that an atom of its first site has, on average.", "With the same couplings, quantum spins S would have mean-field and Curie–Weiss temperatures (S + 1)/S times as large as these classical ones.", "For Cr, Mn, Fe and Ni, r²SCAN's couplings are about 1.1 to 1.7 times too strong (judging by Alaei et al., arXiv:2504.15764). Classical spins order too low, which partly hides that in the temperature.", "The remaining notes are on the crystal's structure and ground state.", "r²SCAN can choose the wrong magnetic order, or give one to a crystal that really has none."], "caution": "Some of these results are doubtful; see the notes after them.", "values": {"neel_temperature_K": null, "mean_field_temperature_K": null, "curie_weiss_temperature_K": -464, "model_keeps_the_order": false, "magnon_bandwidth_meV": null, "mean_spins_with_what_they_induce_μB": {"Mn": 4.87}, "chief_couplings": [{"pair": "Mn–Mn", "distance_Å": 5.34, "neighbours": 4, "spins": "opposed", "J_meV": -14.8}, {"pair": "Mn–Mn", "distance_Å": 5.73, "neighbours": 4, "spins": "opposed", "J_meV": -4.5}, {"pair": "Mn–Mn", "distance_Å": 5.84, "neighbours": 2, "spins": "parallel", "J_meV": -11.5}, {"pair": "Mn–Mn", "distance_Å": 6.13, "neighbours": 2, "spins": "parallel", "J_meV": -3.4}, {"pair": "Mn–Mn", "distance_Å": 7.1, "neighbours": 2, "spins": "parallel", "J_meV": -6.3}]}, "structure": {"origin_choice": 2, "cell": {"a": 5.84, "b": 7.104, "c": 6.126}, "sites": [["Sr", "4e", 0.25, 0.0012, 0.2422], ["Mn", "2a", 0.25, 0.25, 0.7791], ["Mo", "2b", 0.25, 0.75, 0.8034], ["N", "4e", 0.25, 0.52, 0.6521], ["N", "4f", 0.5017, 0.25, 0.0083]], "relaxed_in": "r²SCAN", "starting_structure": "a calculated one from the Alexandria database"}, "ground_state": {"method": "r²SCAN", "program": "dft", "energy_above_hull_meV_per_atom": 20, "magnetic_order": "antiferromagnetic"}, "notes_on_the_results": {"notes": ["In this calculation it is an insulator.", "All of one atom's couplings add up to: Mn +36.2 meV. In such a sum each counts as positive where it favours this order. The model fades them out between 7 and 14 Å, and each sum is of the faded ones, though the chief couplings are given whole. In the model, parallel spins lie 78 meV per spin above this order, with the structure held.", "Cooled in UppASD, the model ends in another collinear order, 3.3 meV per spin below this order. That gain is 15.3% of the cooled state's energy. In that state the Mn–Mn pairs at 5.34 Å that are opposed in this order have a mean cosine of 0.00, and the Mn–Mn pairs at 5.84 Å that are parallel in this order have a mean cosine of −1.00.", "In a classical Monte Carlo (UppASD) the cooled state orders at 80 K, against 165 K in mean field. Since that state isn't the collinear order that was calculated, neither of its temperatures is given as a value. Couplings from small turns may not hold so far from the calculated order, so they suggest only that turning some spins would lower it.", "The remaining notes are on the crystal's structure and ground state.", "In rougher runs, whose k-points may differ, another magnetic order lies only 2.6 meV per Mn above the one that is given, and has a gap in r²SCAN that is about 0.4 eV wider.", "Without a U, the gap in r²SCAN of a compound with moments on an open d shell can be several times too narrow."]}, "run_times": {"this_property": ["r²SCAN single point (16 atoms, 72 k-points, spin-polarised, light settings): 25 s on 4 vCPUs (AMD EPYC).", "r²SCAN single point with exchange couplings (16 atoms, 108 k-points, spin-polarised): 4.2 min on 16 vCPUs (AMD EPYC).", "UppASD, classical Heisenberg Monte Carlo temperature scan with the model's ground state (2 spins and 82 couplings per cell, supercells of some thousands of spins): 59 s on 16 vCPUs (AMD EPYC).", "Together these used 84 vCPU-minutes."]}}